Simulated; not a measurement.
{"material": "amorphous La₇₉Si₂₁ oxynitride with 41% N", "family": "amorphous high-κ oxides", "design": {"base": "La", "second": "Si", "second_percent": 21, "third": null, "third_percent": 0, "fourth": null, "fourth_percent": 0, "nitrogen": 41}, "nominal_atomic_percent": {"La": 33.88, "N": 23.42, "O": 33.7, "Si": 9.01}, "method": "One cell of this glass, which learned potentials quenched from the melt and DFT then relaxed. One cell's values scatter about the glass's. Springs kept the hot anions from pairing. So fast a quench leaves more disorder than a real glass has, and the composition may really crystallise or unmix. VASP then calculated the cells in r²SCAN+rVV10 at one k-point, without spin. A cell counts as relaxed if no force is over 0.15 eV/Å. A learned potential proposes how the ions follow a strain or a field, and directions in which it slides are pinned. That can leave one cell's modulus a fifth too high. The moduli are Voigt's averages, an upper bound. Neighbours are counted within 1.32 times the cation's usual distance to its three nearest anions, and their means are over the cations. The mean bond length averages each kind of bond's median. The formation energy is from the elements' crystals and molecules, whose runs had their own cutoff and k-meshes, with no correction. The electrons' responses are plain r²SCAN's. The spectrum is of independent electrons on a finer mesh, with the empty bands raised by HSE06's shift. Tauc's line is fitted where α is 30,000 to 200,000 per cm, and no gap is given where it ends well below the cells' lowest transitions. The index is at 633 nm, from ε∞ in a finite field, with that spectrum's dispersion.", "check_against_measurements": {"summary": "Against measurements on dense films and bulk glasses of oxides and oxynitrides, this method's mean error, and its root-mean-square error in a change, were: density 1% low and 5% (45 cases); Young's modulus 18% low and 21% (29 cases); index 1% high and 3% (34 cases); dielectric constant κ 3% low and 37% (76 cases); Tauc gap 13% low and 23% (31 cases, and 1 with no value). Over amorphous materials of all sorts, they were 1% high and 2% for 50 bond lengths, and 1% high and 13% for 53 coordination numbers. No formation energy or thermal conductivity was compared.", "properties": {"density": {"bar": "met", "least_change_taken_as_resolved": "12%"}, "Young's modulus": {"bar": "missed, with an error in a change of 21% (23% among films), against a bar of 11% and 64% for predicting no change", "least_change_taken_as_resolved": "26%"}, "refractive index": {"bar": "missed, with an error in a change of 4.1% among films, against a bar of 3.5% and 19% for predicting no change", "least_change_taken_as_resolved": "7%"}, "dielectric constant κ": {"bar": "missed, with an error in a change of 37% (45% among films), against a bar of 15% and 90% for predicting no change", "least_change_taken_as_resolved": "57%"}, "Tauc gap": {"bar": "missed, with an error in a change of 23%, against a bar of 9% and 39% for predicting no change", "least_change_taken_as_resolved": "26%"}, "mean bond length": {"bar": "missed, with an error in a change of 2.7% among films, against a bar of 2% and 22% for predicting no change", "least_change_taken_as_resolved": "4%"}, "mean coordination number": {"bar": "missed, with an error in a change of 13% (15% among films), against a bar of 10% and 69% for predicting no change", "least_change_taken_as_resolved": "17%"}}}, "known_limit": "In the comparison with measurements, five of nine films with much La or Zr had a calculated κ of 1.6 to 1.8 times the measured one, though two of LaLuO₃ had a third too little. So a rise in κ that comes from adding either may not be real.", "atoms_in_the_cell": {"La": 33, "N": 23, "O": 33, "Si": 9}, "density_g_per_cm3": 5.863, "youngs_modulus_gpa": 77.009, "mean_coordination": 5.833, "mean_bond_length_angstrom": 2.411, "formation_energy_ev_per_atom": -2.668, "static_dielectric_constant": 24.626, "refractive_index": 2.286, "tauc_gap_ev": 3.246, "bulk_modulus_gpa": 79.825, "shear_modulus_gpa": 28.752, "electronic_dielectric_constant": 4.924, "hse06_gap_between_levels_at_gamma_ev": 3.134, "failures": [], "structure_from_the_learned_potential": {"cubic_cell_side_angstrom": 11.728, "positions_angstrom": {"La": [[6.133, 9.825, 10.641], [10.701, 6.846, 11.363], [5.613, 2.046, 10.615], [10.167, 7.631, 7.848], [1.932, 7.7, 6.753], [3.413, 11.318, 8.135], [8.135, 8.015, 1.335], [3.88, 4.587, 8.233], [0.517, 1.709, 2.592], [10.785, 10.758, 0.597], [4.051, 10.461, 4.758], [1.917, 4.586, 1.05], [6.154, 1.486, 5.365], [2.471, 2.072, 5.619], [8.74, 0.759, 8.361], [4.286, 2.495, 2.233], [7.316, 0.178, 1.938], [7.23, 4.479, 2.583], [4.395, 7.849, 1.773], [0.039, 11.343, 6.177], [0.23, 4.752, 4.922], [9.411, 2.834, 11.71], [7.982, 4.608, 6.842], [3.302, 11.538, 0.543], [8.439, 9.909, 5.867], [1.793, 8.857, 10.717], [5.659, 7.627, 6.853], [3.58, 5.293, 4.38], [11.249, 4.411, 8.329], [1.566, 2.0, 9.96], [9.512, 2.087, 4.881], [11.512, 8.142, 3.652], [7.227, 5.995, 10.061]], "N": [[4.044, 8.586, 11.231], [2.914, 7.057, 9.131], [6.287, 9.473, 1.785], [4.045, 5.255, 1.875], [8.608, 7.847, 10.542], [0.175, 1.637, 4.804], [5.395, 0.784, 0.968], [10.731, 9.565, 10.056], [6.027, 3.716, 0.652], [9.525, 6.161, 3.677], [7.667, 2.292, 6.88], [0.173, 6.722, 9.31], [1.135, 11.247, 10.656], [7.937, 8.41, 3.835], [9.199, 5.372, 8.779], [9.519, 0.117, 6.061], [4.205, 0.474, 6.201], [8.169, 10.017, 8.678], [2.477, 2.193, 0.528], [2.667, 0.207, 3.003], [6.589, 10.839, 4.274], [6.394, 6.474, 1.015], [4.655, 5.665, 10.714]], "O": [[11.616, 6.351, 6.6], [9.245, 5.231, 1.055], [3.827, 2.481, 9.106], [10.599, 8.52, 1.36], [4.59, 3.169, 4.558], [11.05, 0.177, 8.575], [1.828, 4.535, 9.693], [8.378, 7.181, 6.173], [1.668, 9.725, 4.426], [1.623, 6.747, 4.435], [10.712, 9.095, 5.723], [5.204, 8.396, 4.071], [1.569, 6.557, 11.481], [6.1, 5.481, 7.954], [2.132, 4.269, 6.369], [7.94, 1.762, 10.419], [10.392, 3.668, 2.844], [10.238, 3.834, 6.265], [3.848, 9.249, 6.828], [7.376, 2.213, 3.295], [11.643, 5.859, 1.998], [8.493, 10.326, 11.508], [5.633, 7.828, 9.287], [11.16, 3.03, 10.366], [4.77, 11.49, 10.072], [3.906, 6.42, 6.388], [1.714, 1.035, 7.586], [1.92, 3.694, 3.293], [2.185, 9.53, 1.756], [1.093, 9.831, 8.319], [9.903, 1.052, 1.325], [6.938, 5.81, 4.577], [0.097, 10.888, 2.738]], "Si": [[1.682, 10.55, 2.982], [5.232, 5.241, 0.566], [6.504, 9.31, 3.498], [10.212, 5.233, 2.419], [0.094, 10.717, 9.348], [4.311, 7.252, 10.15], [1.645, 6.145, 9.85], [8.207, 6.885, 4.54], [8.997, 9.463, 10.082]]}}, "structure_relaxed_by_dft": {"cubic_cell_side_angstrom": 11.722, "positions_angstrom": {"La": [[6.135, 9.826, 10.628], [10.715, 6.831, 11.351], [5.585, 2.07, 10.617], [10.159, 7.626, 7.83], [1.921, 7.723, 6.735], [3.418, 11.324, 8.124], [8.132, 8.004, 1.311], [3.872, 4.586, 8.198], [0.529, 1.681, 2.591], [10.787, 10.738, 0.606], [4.076, 10.455, 4.751], [1.913, 4.569, 1.044], [6.17, 1.496, 5.362], [2.471, 2.071, 5.612], [8.735, 0.798, 8.394], [4.298, 2.482, 2.255], [7.318, 0.162, 1.908], [7.22, 4.476, 2.591], [4.404, 7.856, 1.78], [0.038, 11.325, 6.186], [0.214, 4.744, 4.918], [9.378, 2.824, 0.066], [7.96, 4.597, 6.796], [3.312, 11.523, 0.546], [8.434, 9.917, 5.891], [1.796, 8.847, 10.757], [5.653, 7.619, 6.838], [3.586, 5.307, 4.365], [11.209, 4.406, 8.341], [1.546, 2.01, 9.952], [9.517, 2.055, 4.854], [11.498, 8.147, 3.638], [7.244, 5.973, 10.04]], "N": [[4.046, 8.562, 11.224], [2.919, 7.046, 9.116], [6.284, 9.472, 1.784], [4.037, 5.251, 1.856], [8.627, 7.84, 10.528], [0.16, 1.643, 4.791], [5.386, 0.783, 0.99], [10.738, 9.563, 10.041], [6.043, 3.727, 0.642], [9.519, 6.152, 3.676], [7.591, 2.304, 6.948], [0.173, 6.712, 9.289], [1.156, 11.232, 10.652], [7.973, 8.425, 3.807], [9.174, 5.377, 8.718], [9.517, 0.113, 6.069], [4.214, 0.48, 6.167], [8.162, 10.034, 8.678], [2.5, 2.185, 0.513], [2.662, 0.206, 3.019], [6.608, 10.846, 4.276], [6.368, 6.491, 1.002], [4.67, 5.64, 10.683]], "O": [[11.573, 6.33, 6.585], [9.223, 5.256, 1.037], [3.807, 2.475, 9.09], [10.615, 8.511, 1.36], [4.621, 3.208, 4.583], [11.049, 0.222, 8.621], [1.821, 4.523, 9.676], [8.349, 7.207, 6.156], [1.677, 9.726, 4.468], [1.602, 6.744, 4.429], [10.717, 9.09, 5.7], [5.244, 8.397, 4.1], [1.567, 6.524, 11.472], [6.094, 5.475, 7.923], [2.126, 4.261, 6.372], [7.913, 1.718, 10.489], [10.35, 3.653, 2.796], [10.209, 3.805, 6.252], [3.858, 9.256, 6.824], [7.353, 2.224, 3.259], [11.64, 5.837, 1.995], [8.503, 10.309, 11.508], [5.642, 7.824, 9.276], [11.139, 3.082, 10.455], [4.744, 11.483, 10.077], [3.887, 6.432, 6.37], [1.713, 1.024, 7.567], [1.937, 3.675, 3.3], [2.188, 9.489, 1.789], [1.074, 9.854, 8.274], [9.9, 1.016, 1.391], [6.93, 5.825, 4.55], [0.099, 10.845, 2.753]], "Si": [[1.693, 10.532, 3.008], [5.225, 5.242, 0.55], [6.536, 9.314, 3.494], [10.187, 5.239, 2.407], [0.104, 10.723, 9.352], [4.317, 7.234, 10.132], [1.648, 6.138, 9.83], [8.209, 6.901, 4.52], [9.008, 9.46, 10.07]]}}, "run_times": ["melt and quench on the learned potential PET-MAD-S 1.6 (with VASP's single points, to correct its pressure), 6 runs (98 to 100 atoms): 7,148 to 7,964 s each on 4 vCPUs (AMD EPYC).", "r²SCAN+rVV10 relaxation in VASP, 6 runs (98 to 100 atoms): 1,236 to 3,608 s each on 16 vCPUs (AMD EPYC).", "r²SCAN response to a field in VASP, 4 runs (98 atoms): 2,715 to 6,671 s each on 16 vCPUs (AMD EPYC, Intel Xeon).", "r²SCAN+rVV10 force constants in VASP, 4 runs (98 atoms): 1,264 to 3,011 s each on 16 vCPUs (AMD EPYC, Intel Xeon).", "r²SCAN+rVV10 elastic constants in VASP, 6 runs (98 to 100 atoms): 2,216 to 4,526 s each on 16 vCPUs (AMD EPYC, Intel Xeon).", "HSE06 levels in VASP, 4 runs (98 atoms): 466 to 678 s each on 16 vCPUs (AMD EPYC).", "r²SCAN optical spectrum in VASP, 4 runs (98 atoms): 1,289 to 1,708 s each on 16 vCPUs (AMD EPYC, Intel Xeon).", "r²SCAN response to a field in VASP (again, by damped steps, as the Born charges had missed their sum rule) (98 atoms): 5,976 s on 16 vCPUs (AMD EPYC)."]}